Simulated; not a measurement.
{"formula": "Fe3Co3Ge2", "space_group": "Pmmm", "property": "Bader charges", "method": {"name": "r²SCAN, with Bader's analysis of the density", "program": "our DFT code", "known_error": "In our tests on over 100 crystals, our DFT code's and VASP's mean charges of an element differed by 0.01 e in the median, and by about 0.3 e at most, in perchlorates, where our DFT code's match a calculation with all the electrons."}, "notes": ["Sites are numbered by element in the order of the structure's list, and are given only where an element's atoms differ by 0.05 e or more.", "A Bader charge is not an oxidation state: in a salt it's usually smaller, and in an alloy it also counts how the atoms share the space.", "Our own script averages the atoms' charges, and gives any maximum of the density on a bond between two like atoms of a non-metal or metalloid to those atoms.", "Electrons between the atoms, as in an electride, count as an atom's unless the density has a maximum there.", "The remaining notes are on the crystal's structure and ground state.", "r²SCAN puts the magnetic metals Cr, Fe and Co too low in energy beside many of their compounds, so one that has been made can seem unstable, most of all where that element is among its competing phases.", "r²SCAN can give a metal moments that are too large, or that the real one lacks, and can choose the wrong order."], "values": {"mean_charges_e": {"Fe": 0.24, "Co": -0.19, "Ge": -0.08}, "charges_of_unlike_sites_e": {"Fe1": 0.02, "Fe2": 0.35}, "mean_basin_volumes_Å3": {"Fe": 10.7, "Co": 11.4, "Ge": 13.3}}, "structure": {"cell": {"a": 3.969, "b": 3.965, "c": 5.902}, "sites": [["Fe", "1a", 0, 0, 0], ["Fe", "2s", 0.5, 0, 0.2497], ["Co", "1c", 0, 0, 0.5], ["Co", "1f", 0.5, 0.5, 0], ["Co", "1h", 0.5, 0.5, 0.5], ["Ge", "2r", 0, 0.5, 0.2511]], "relaxed_in": "r²SCAN", "starting_structure": "a calculated one from the Alexandria database"}, "ground_state": {"method": "r²SCAN", "program": "our DFT code", "energy_above_hull_meV_per_atom": 70, "magnetic_order": "ferromagnetic"}, "run_times": {"this_property": ["Our DFT code, r²SCAN single point with Bader charges (8 atoms, 972 k-points, spin-polarised): 32 s on 16 vCPUs (AMD EPYC)."]}}